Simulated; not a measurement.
{"defect": "a vacancy of O", "passivant": "Cl", "place": "1.0 Å into the β-Ga₂O₃ from interface 1, β-Ga₂O₃(-201) under amorphous SiO₂", "stack": "amorphous SiO₂ on β-Ga₂O₃(-201)", "series": ["the passivants of one O vacancy (at O124, a vacancy of O) in a stack of amorphous SiO₂ on β-Ga₂O₃(-201), by the passivant"], "model": "The clean cell has 249 atoms and is 10.6 × 10.6 Å in the plane. It repeats 14 Å of β-Ga₂O₃ and 13 Å of amorphous SiO₂, with no vacuum. The periodic stack has 14 Å of β-Ga₂O₃(-201), at its own lattice, and 13 Å of amorphous SiO₂, with two abrupt interfaces and no hydrogen. The glass was melted and quenched between the crystal's faces, with springs to keep the crystal whole, on the learned potential NEP89, and then annealed on the learned potential PET-MAD, while a restraint kept the layers from polarising along the normal. This one was chosen from 8 that r²SCAN relaxed, by their energies, gaps, built-in fields and odd coordinations. r²SCAN aged it by keeping whichever of 210 local disturbances lowered it, and relaxed its atoms and its period. In r²SCAN its highest filled orbital is a tail state, mostly on one O atom. It is one model of many possible local structures. In HSE06 the clean stack has filled states on O up to 0.4 eV over the crystal's valence edge, which can take a hole from a defect.", "method": "Plane-wave PAW DFT in our DFT code, with waves that fade out about a cutoff of 510 eV and end at 561, the one k-point (¼, ¼, ¼) and 0.01 eV of Gaussian smearing. The meta-GGA r²SCAN and the screened hybrid HSE06 each relaxed all the atoms, at a fixed lattice. The learned potential PET-MAD, which knows no charge, relaxed 52 starts of the bare defect and 48 with the passivant, and proposed their forms. Rough neutral single points, and then the relaxed states' orbitals, suggested which charges could be stable with the Fermi level between about -0.9 and 5.8 eV on HSE06's scale below. No charge past ±4 was tried, nor past ±2 in a cell that differs from the clean one only by an O atom or an added H. r²SCAN relaxed the likeliest forms, and any that were built by rule, with the charge +2, +1 or 0 when bare and +1 or 0 with the passivant. In each charge that the bare defect or the passivated one held, it also relaxed any new form among the lowest two that another learned potential found from those forms and 32 or more distortions. For the bare and the passivated defect that search had two rounds, whose starts and forms are counted together, repeats included. The second had more and other distortions, and handed up to twice as many forms to r²SCAN. In the end, in the model of the images, one Gaussian and its dipole were replaced, unless that gave a lower energy, by three Gaussian charges of either sign, at the defect's centre and 4 Å above and below it, which add up to its own and are fitted to the far atoms' potential. The forms were then ranked again. HSE06 relaxed the lowest of them, and further starts. Each charge's lowest state was then solved again with a free spin and a search for lower electronic states. A charge counts only if it stays at the defect, and its periodic images are removed by this study's own solution of Komsa and Pasquarello's model for layered dielectrics. The single points are only of the charges that HSE06 holds. So small a cell can't show a shallow level. A layer's band edges are calculated apart, in the same functional on a k-mesh, and lined up by the potential at its inner atoms. They are the bulk material's, and lack a thin layer's confinement, though a monolayer's are those of the lone sheet. A crystal's have r²SCAN's shift from spin–orbit coupling, which nothing else has, and a glass's lie in the tails of its bands. No energy has vibrations or temperature.", "known_errors": "Against 10 measured activation energies of H₂'s reaction with dangling bonds and of the H's loss, with zero-point terms, HSE06 was 0.35 eV off on average (16% of their size). That missed our marks, but beat predicting no change between like cases. The others' mean misses were: HISS 0.36 eV (17%), r²SCAN 0.39 eV (18%). At the Si and Ge of a channel, its barriers counted from H₂ in the gas were on average 0.33 eV too low (21%), and its energies to free an H atom 0.48 eV too high (18%). Some of the measured barriers count from H₂ dissolved in the oxide, which could move that first error by 0.1 eV (6%) either way. Those are all in Si, SiGe, SiC or SiO₂, and no other material's, passivant's or step's energy was checked. r²SCAN's anharmonic X–H stretches were on average 2.6% from 12 measured ones, some of them on free surfaces. That failed our check, as it did no better between like cases than predicting no change. Against 10 measured levels of dangling bonds at Si and SiC under SiO₂, HSE06 was 0.58 eV off on average (28% of the gap). That failed our check, as it did no better between like cases than predicting no change. On Si its +1/0 levels were on average 0.31 eV too low (28%), and its 0/−1 levels 0.13 eV too high (12%). On SiC those of a C adatom over a second-layer C, which may not be the measured centre, were 2.01 eV too high (62%). Against 46 measured levels of main-group defects in bulk crystals, placed in the middle of such stacks' channels, HSE06 gave a value for 43, and was 0.13 eV off on average (7% of the gap). That missed our marks, but beat predicting no change between like cases. Against 24 measured levels of transition metals placed likewise, HSE06 was 0.18 eV off on average (13% of the gap). That passed our check. Against 9 measured levels in insulators, which are less surely assigned, HSE06 gave a value for 7, and was 0.54 eV off on average (8% of the insulator's calculated gap), mostly too low. That missed our marks, but beat predicting no change between like cases. Against 36 measured valence offsets at insulators, HSE06 was 0.73 eV off on average (36% of their size), mostly too low. That missed our marks, but beat predicting no change between like cases. HSE06's isotropic hyperfine couplings were a median of 22% from 9 measured ones. That missed our marks, but beat predicting no change between like cases. This stack's HSE06 barrier for holes from β-Ga₂O₃ into amorphous SiO₂, as a mean over its interfaces, is 0.39 eV (39%) under the median of 3 laboratories' measurements, which span 0.8 eV. A 4×4 k-mesh moved r²SCAN's formation energies of seven defects by up to 0.03 eV (about 1%) in a stack on Si that is 12 Å wide, and a Si vacancy's by 0.18 eV (about 5%) in one of 11 Å. The search for forms had one round unless the method says two, and it can miss a lower one, above all in a glass. After one round, a harder search put some charge over 0.1 eV lower in r²SCAN in 18 of 70 random defects, by 0.55 eV on average (19% of those formation energies) and up to 1.3. After two, a third round did so in 8 of 50 others, by 0.47 eV on average (23% of those formation energies) and up to 1.0. A state with fewer than two unpaired electrons had our DFT code's light search for lower electronic states, and its standard one lowered none of 180 such states. In 139 defects, VASP's r²SCAN levels on the same structures differed by 0.02 eV on average (0.8% of the first layer's HSE06 gap). In 73 cases drawn at random, a wider search from another seed found a passivated form over 0.1 eV lower in r²SCAN for 21, by up to 3.44 eV (74% of its binding energy). In 69 cases, VASP's r²SCAN binding energy on the same structures differed by 0.03 eV on average (0.5%).", "notes": ["With the passivant: Other charges were tried only in r²SCAN, which gave none that HSE06 took up. This cell can't show a shallow level."], "conventions": "Edges, levels and orbitals count from each functional's own valence edge of β-Ga₂O₃, where that layer comes nearest to the bare defect. A built-in field makes that edge vary with depth, which moves any energy that changes the charge. A binding energy is what it takes to remove the passivant, and a reaction energy is negative where passivation gives energy off. An energy at an edge or at mid-gap has the Fermi level there in β-Ga₂O₃, and each defect in its lowest held charge. Atoms keep their numbers in the clean stack, added ones follow those, and z runs across the layers. Each near atom is at its periodic image nearest the defect, so a bond may cross the cell's edge. An IAO charge is an atom's charge in our DFT code's intrinsic atomic orbitals.", "band_edges_eV": {"HSE06": {"β-Ga₂O₃": {"valence": 0.0, "conduction": 4.19}, "amorphous SiO₂": {"valence": -0.86, "conduction": 6.62}}, "HISS": {"β-Ga₂O₃": {"valence": 0.0, "conduction": 5.35}, "amorphous SiO₂": {"valence": -0.9, "conduction": 7.64}}, "TASK": {"β-Ga₂O₃": {"valence": 0.0, "conduction": 4.22}, "amorphous SiO₂": {"valence": -0.95, "conduction": 7.54}}, "r²SCAN": {"β-Ga₂O₃": {"valence": 0.0, "conduction": 3.02}, "amorphous SiO₂": {"valence": -0.86, "conduction": 5.5}}, "G₀W₀ from HSE06, in the bulk crystal, on HSE06's scale, with no like correction to the defect's levels": {"known_error": "G₀W₀'s edges aren't shown to be better than the hybrids'. It has no vertex terms or vibrations, its gap of Si is 1.41 eV, or 26% over the 1.12 measured at room temperature, and a start from r²SCAN made seven crystals' gaps 6 to 15% narrower.", "β-Ga₂O₃": {"valence": -1.09, "conduction": 4.38}}}, "binding_energy_eV": {"against a free Cl atom": {"with both in charge +1": {"HSE06": 4.14, "HISS": 4.4, "r²SCAN": 4.34}, "at the valence edge": {"HSE06": 0.4, "HISS": -0.12, "r²SCAN": 1.53}, "at mid-gap": {"HSE06": 2.49, "HISS": 2.55, "r²SCAN": 3.04}, "at the conduction edge": {"HSE06": 3.18, "HISS": 3.09, "r²SCAN": 3.69}}}, "reaction_energy_at_mid-gap_eV": {"exchanging atoms with Cl₂ molecules": {"HSE06": -1.19, "HISS": -1.35, "r²SCAN": -1.74}, "from HCl, giving off 1/2 H₂": {"HSE06": -0.21, "HISS": -0.33, "r²SCAN": -0.78}}, "effect on the gap of β-Ga₂O₃": {"bare, it has a deep level in the gap; with the passivant, it has the charge +1 across the gap, as a fixed charge or an ionised donor": ["HSE06", "HISS", "r²SCAN"]}, "lowest_held_charges_as_the_Fermi_level_rises_through_that_gap": {"bare": {"HSE06": ["+2", "0"], "HISS": ["+2", "0"], "TASK": ["+2", "0"], "r²SCAN": ["+2", "0"]}, "passivated": {"HSE06": ["+1"], "HISS": ["+1"], "r²SCAN": ["+1"]}}, "charge_transition_levels_eV": {"bare": {"+2/+1, which are never the lowest together in HSE06": {"HSE06": 3.74, "HISS": 4.52, "TASK": 3.34, "r²SCAN": 2.81}, "+2/0": {"HSE06": 3.49, "HISS": 4.28, "TASK": 2.92, "r²SCAN": 2.59}, "+1/0, which are never the lowest together in HSE06": {"HSE06": 3.24, "HISS": 4.04, "TASK": 2.49, "r²SCAN": 2.37}}, "passivated": "No deep level was found."}, "agreement_of_the_functionals": {"spread_of_the_binding_energy_at_mid-gap": "0.55 eV, or 22% of HSE06's binding energy", "all_give_the_reaction_with_the_elements_one_sign": true, "all_give_one_effect_on_the_gap": true}, "bare_at_mid-gap_in_HSE06": [{"charge": "+2", "net_spin_moment_mu_B": 0, "atoms": [{"atom": "Si165", "bonds_angstrom": {"O189": 1.602, "O235": 1.604, "O227": 1.615, "O187": 1.778}, "bond_angles_degrees": [101.6, 107.7, 108.2, 108.9, 113.4, 116.2], "iao_charge": 1.85, "iao_charge_in_the_clean_stack": 1.83}, {"atom": "Ga46", "bonds_angstrom": {"O108": 1.852, "O113": 1.92, "O142": 1.93, "O102": 2.018, "O129": 2.09}, "iao_charge": 1.14, "iao_charge_in_the_clean_stack": 1.12}, {"atom": "Ga53", "bonds_angstrom": {"O95": 1.834, "O138": 1.843, "O116": 1.919, "O137": 1.943, "O113": 2.234}, "iao_charge": 1.14, "iao_charge_in_the_clean_stack": 1.12}, {"atom": "Ga47", "bonds_angstrom": {"O103": 1.837, "O125": 1.855, "O116": 1.984, "O102": 2.016, "O144": 2.084}, "iao_charge": 1.13, "iao_charge_in_the_clean_stack": 1.12}, {"atom": "Ga59", "bonds_angstrom": {"O149": 1.767, "O141": 1.814, "O137": 1.837, "O224": 2.299}, "bond_angles_degrees": [78.4, 88.3, 107.5, 109.7, 125.2, 149.9], "iao_charge": 1.18, "iao_charge_in_the_clean_stack": 1.16}, {"atom": "O220", "bonds_angstrom": {"Si174": 1.615, "Si182": 1.63}, "bond_angles_degrees": [137.1], "iao_charge": -0.9, "iao_charge_in_the_clean_stack": -0.84}], "distances_across_the_defect_angstrom": {"Ga53–Ga47": 3.4, "Ga46–Ga53": 3.42, "Ga46–Ga47": 3.51, "Si165–Ga46": 4.76, "Si165–Ga53": 5.0, "Si165–Ga47": 5.11}, "new_bonds_angstrom": {"Si165–O187": 1.78}, "broken_bonds_angstrom": {"Ga59–O220": 2.84}, "largest_move_of_a_host_atom_angstrom": {"within 5 Å": 1.49, "beyond": 0.57}, "included_correction_for_periodic_images_eV": 0.56}], "passivated_in_HSE06": [{"charge": "+1", "net_spin_moment_mu_B": 0, "atoms": [{"atom": "Cl250", "bonds_angstrom": {"Ga46": 2.428, "Ga53": 2.43, "Ga47": 2.459}, "bond_angles_degrees": [83.3, 84.1, 86.5], "iao_charge": -0.11}, {"atom": "Ga59", "bonds_angstrom": {"O149": 1.776, "O137": 1.795, "O141": 1.81, "O104": 2.104}, "bond_angles_degrees": [83.7, 84.7, 113.8, 115.6, 121.0, 128.0], "iao_charge": 1.16, "iao_charge_in_the_clean_stack": 1.16}, {"atom": "O220", "bonds_angstrom": {"Si174": 1.596, "Si182": 1.617}, "bond_angles_degrees": [141.1], "iao_charge": -0.91, "iao_charge_in_the_clean_stack": -0.84}], "new_bonds_angstrom": {"Ga46–Cl250": 2.43, "Ga47–Cl250": 2.46, "Ga53–Cl250": 2.43, "Ga59–O104": 2.1, "Si165–O187": 1.8}, "broken_bonds_angstrom": {"Ga59–O220": 3.67}, "largest_move_of_a_host_atom_angstrom": {"within 5 Å": 1.57, "beyond": 0.73}, "included_correction_for_periodic_images_eV": 0.17, "near_atoms_angstrom": {"Cl250": [0.0, 0.0, 0.0], "Ga46": [1.94, 0.43, -1.4], "Ga53": [-1.16, 1.28, -1.71], "Ga47": [-0.46, -1.91, -1.48], "O227": [0.89, -1.0, 2.58], "O102": [1.44, -1.43, -2.09], "O142": [2.87, -0.6, -0.02], "O137": [-2.74, 0.77, -0.7], "O116": [-1.28, -0.46, -2.62], "O138": [-0.63, 2.84, -0.78], "O144": [0.62, -2.97, 0.04], "Si165": [0.43, 0.49, 2.97], "O129": [2.01, 2.27, -0.28], "O125": [-2.1, -2.11, -0.64], "O235": [1.15, 1.73, 2.26], "O113": [0.76, 1.53, -2.55], "Ga56": [2.24, -2.28, -0.41], "Ga59": [-3.95, 2.09, -0.62], "Si174": [-2.69, 0.54, 3.63], "O149": [-3.3, 3.71, -0.35], "O220": [-3.68, 1.62, 3.0], "O141": [4.94, 1.51, -0.35], "O104": [-4.76, 2.92, -2.38], "Si182": [5.34, 1.86, 2.68]}}], "higher_forms_with_the_passivant": {"charge +1": {"r²SCAN": [{"eV_higher": 0.15, "net_spin_moment_mu_B": 0, "new_bonds_angstrom": {"Ga47–Cl250": 2.59, "Ga53–Cl250": 2.58, "Si165–Cl250": 2.14}, "broken_bonds_angstrom": {"Ga59–O220": 2.95}}]}}, "charges_tried_and_not_held_with_the_passivant": {"r²SCAN": {"0": "an electron lay in the stack's own empty states, wholly or in part"}}, "run_times": ["r²SCAN relaxation in our DFT code (249 atoms): 51 s on 16 vCPUs (AMD EPYC).", "search of the defect's forms with the learned potential PET-MAD, 4 runs (248 to 249 atoms): 141 to 338 s each on 16 vCPUs (AMD EPYC, Intel Xeon).", "r²SCAN single point with a search for lower states in our DFT code (249 atoms): 101 s on 16 vCPUs (AMD EPYC).", "r²SCAN rough single points on the proposed forms in our DFT code, 10 runs (248 to 249 atoms): 55 to 156 s each on 16 vCPUs (AMD EPYC, AMD EPYC 9755, Intel Xeon 6975P-C).", "r²SCAN relaxation in our DFT code, 25 runs (248 to 249 atoms): 11 to 19 s each on one H100.", "relaxations with a learned potential, and not DFT, 8 runs (248 to 249 atoms): 7 to 17 s each on one shared H100.", "r²SCAN single point with a search for lower states in our DFT code, 4 runs (248 to 249 atoms): 12 to 15 s each on one H100.", "HSE06 relaxation in our DFT code (249 atoms): 293 s on 16 vCPUs (AMD EPYC).", "HSE06 single point with a search for lower states in our DFT code (249 atoms): 37 s on one H200.", "HSE06 relaxation in our DFT code, 4 runs (248 to 249 atoms): 15 to 27 s each on one H100.", "HSE06 single point with a search for lower states in our DFT code, 4 runs (248 to 249 atoms): 34 to 43 s each on one H100.", "HISS single point with a search for lower states in our DFT code, 5 runs (248 to 249 atoms): 49 to 61 s each on one H100.", "TASK single point with a search for lower states in our DFT code, 3 runs (248 atoms): 12 to 16 s each on one H100.", "TASK single point with a search for lower states in our DFT code (249 atoms): 143 s on 16 vCPUs (AMD EPYC)."]}